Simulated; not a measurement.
{"formula": "C7H8BNO2", "space_group": "P2_12_12_1", "property": "surface energy and band edges", "of": {"face": "(0 1 1)", "termination": "H (out of CH2), with 2 H (out of CH3O) at 0.76 Å, CH at 0.97 Å, CH at 1.48 Å, CHO (out of CH3O) at 1.98 Å, 2 H at 2.14 Å, HO at 2.26 Å, C at 2.42 Å, C at 2.52 Å, CH (out of CH2) at 2.66 Å and CHB at 2.86 Å beneath it as cut"}, "method": {"name": "r²SCAN+rVV10 on a slab, with HSE06 for the band edges that are marked so", "program": "dft", "known_error": "In our tests on ten faces, ionisation energies were on average 0.4 eV off in HSE06 and 0.8 in r²SCAN, and up to 1.1 and 1.7 too low (MgO), and seven faces' affinities 0.3 and 0.4 eV off on average, and up to 0.9 and 1.2; the surface energy is untested."}, "notes": ["The band edges are the crystal's own, and leave out the face's states in the gap.", "Layers, chains or molecules can stay where the learned potential left them, with forces under the limit, so the outer atoms' moves are unsure.", "The cut isn't flat, but goes round some atoms.", "The cut breaks no bond between nearest neighbours.", "The slab is bare and stoichiometric. A learned potential (PET-OMat) chose its cut and starting positions, from which r²SCAN+rVV10 relaxed it, with its middle held. A reconstruction may have been missed.", "The remaining notes are on the crystal's structure and ground state.", "The gap in r²SCAN+rVV10 is typically 20 to 30% too narrow, by our tests."], "values": {"surface_energy_J_per_m2": 0.15, "ionisation_energy_eV": 5.78, "electron_affinity_eV": 2.31, "ionisation_energy_hse06_eV": 6.55, "electron_affinity_hse06_eV": 1.88, "gap_at_face_eV": 3.33, "filled_surface_states_above_valence_top_eV": 0.14, "tensile_surface_stress_averaged_over_directions_N_per_m": 0.0, "outer_atoms_move_out_from_slab_middle_A": {"H": 0.01}}, "structure": {"cell": {"a": 7.558, "b": 7.991, "c": 11.138}, "sites": [["C", "4a", 0.0155, 0.1005, 0.4554], ["C", "4a", 0.0762, 0.9396, 0.4826], ["C", "4a", 0.104, 0.2314, 0.5111], ["C", "4a", 0.1858, 0.5446, 0.7606], ["C", "4a", 0.2077, 0.9463, 0.1159], ["C", "4a", 0.2127, 0.9153, 0.5645], ["C", "4a", 0.2444, 0.6084, 0.3281], ["H", "4a", 0.0141, 0.8329, 0.4398], ["H", "4a", 0.0426, 0.5598, 0.7696], ["H", "4a", 0.0683, 0.3614, 0.4983], ["H", "4a", 0.1016, 0.9571, 0.181], ["H", "4a", 0.1549, 0.2921, 0.8308], ["H", "4a", 0.2034, 0.5821, 0.4202], ["H", "4a", 0.2511, 0.6601, 0.7908], ["H", "4a", 0.2557, 0.7906, 0.5892], ["B", "4a", 0.148, 0.627, 0.1361], ["O", "4a", 0.096, 0.661, 0.2585], ["O", "4a", 0.2312, 0.5137, 0.6383], ["N", "4a", 0.2399, 0.2092, 0.5871]], "relaxed_in": "r²SCAN+rVV10", "starting_structure": "a measured one from the Crystallography Open Database", "slab": {"atoms": 228, "thickness_A": 19.5, "surface_cell": {"a": 7.56, "b": 13.71, "gamma": 90.0}}}, "ground_state": {"method": "r²SCAN+rVV10", "program": "dft", "energy_above_hull_meV_per_atom": 246, "magnetic_order": "none"}, "run_times": {"this_property": ["The learned potential PET-OMat, first guess at the structure, which DFT may not use (76 atoms): 20 s on 4 vCPUs (Intel Xeon).", "The learned potential PET-OMat, screening and relaxations of candidate slabs, 6 runs: from 10 s (at most 128 atoms) to 14 min (at most 200 atoms, 5 faces) on 16 vCPUs, summing to 28 min.", "r²SCAN+rVV10 relaxation in a fixed cell, 6 runs (cell with vacuum): from 42 s (76 atoms, 9 k-points, 12 steps) to 5.2 min (228 atoms, 6 k-points, 19 steps) on 16 vCPUs, summing to 12 min.", "r²SCAN+rVV10 single point, 12 runs: from 13 s (76 atoms, 4 k-points, cell with vacuum) to 74 s (152 atoms, 6 k-points, cell with vacuum) on 16 vCPUs, summing to 6.1 min.", "r²SCAN+rVV10 single point with band energies, 5 runs: from 17 s (76 atoms, 8 k-points, bands at 1 k-point) to 3.4 min (228 atoms, 6 k-points, bands at 14 k-points, cell with vacuum) on 16 vCPUs (Intel Xeon), summing to 8.1 min.", "HSE06 single point with band energies (76 atoms, 8 k-points, bands at 1 k-point): 21 s on 16 vCPUs (AMD EPYC).", "HSE06 single point, 3 runs (cell with vacuum): from 43 s (76 atoms, 4 k-points) to 1.9 min (152 atoms, 4 k-points) on 16 vCPUs, summing to 3.7 min.", "Together these used 15 vCPU-hours.", "These runs were for 3 cuts of its faces together."]}}